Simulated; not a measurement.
{"series": "Cl on the dangling bonds in a stack of HfSiO₄ on Si(001)", "what_changes": "the site", "about": "These values are gathered from the members' own records, and the series may have further members that aren't given here. A pair of members is compared in the methods that have both. The methods disagree on it if two put it in opposite orders, each by more than any stated margin, and it's otherwise too close to tell if one is within that margin. Signs are counted likewise. A percentage is null where the mean size is within the margin. Agreement between methods doesn't show that they're right.", "quantities": [{"quantity": "the binding energy against the free atoms or radicals, in eV, with the Fermi level at mid-gap in Si", "methods_and_checks": ["Plane-wave PAW DFT, with waves that fade out about a cutoff of 510 eV and end at 561, the one k-point (¼, ¼, ¼) and 0.01 eV of Gaussian smearing. The meta-GGA r²SCAN and the screened hybrid HSE06 each relaxed all the atoms, at a fixed lattice. The learned potential PET-MAD proposed the forms. Each defect is in its lowest held charge, and a group such as OH is whole unless a note says otherwise. A layer's band edges are calculated apart, in the same functional on a k-mesh, and lined up by the potential at its inner atoms. They are the bulk material's, and lack a thin layer's confinement, though a monolayer's are those of the lone sheet. A crystal's have r²SCAN's shift from spin–orbit coupling, which nothing else has, and a glass's lie in the tails of its bands. Against 10 measured activation energies of H₂'s reaction with dangling bonds and of the H's loss, with zero-point terms, HSE06 was 0.35 eV off on average (16% of their size). That missed our marks, but beat predicting no change between like cases. The others' mean misses were: HISS 0.36 eV (17%), r²SCAN 0.39 eV (18%). At the Si and Ge of a channel, its barriers counted from H₂ in the gas were on average 0.33 eV too low (21%), and its energies to free an H atom 0.48 eV too high (18%). Some of the measured barriers count from H₂ dissolved in the oxide, which could move that first error by 0.1 eV (6%) either way. Those are all in Si, SiGe, SiC or SiO₂, and no other material's, passivant's or step's energy was checked. r²SCAN's anharmonic X–H stretches were on average 2.6% from 12 measured ones, some of them on free surfaces. That failed our check, as it did no better between like cases than predicting no change. Against 10 measured levels of dangling bonds at Si and SiC under SiO₂, HSE06 was 0.58 eV off on average (28% of the gap). That failed our check, as it did no better between like cases than predicting no change. On Si its +1/0 levels were on average 0.31 eV too low (28%), and its 0/−1 levels 0.13 eV too high (12%). On SiC those of a C adatom over a second-layer C, which may not be the measured centre, were 2.01 eV too high (62%). Against 46 measured levels of main-group defects in bulk crystals, placed in the middle of such stacks' channels, HSE06 gave a value for 43, and was 0.13 eV off on average (7% of the gap). That missed our marks, but beat predicting no change between like cases. Against 24 measured levels of transition metals placed likewise, HSE06 was 0.18 eV off on average (13% of the gap). That passed our check. Against 9 measured levels in insulators, which are less surely assigned, HSE06 gave a value for 7, and was 0.54 eV off on average (8% of the insulator's calculated gap), mostly too low. That missed our marks, but beat predicting no change between like cases. Against 36 measured valence offsets at insulators, HSE06 was 0.73 eV off on average (36% of their size), mostly too low. That missed our marks, but beat predicting no change between like cases. HSE06's isotropic hyperfine couplings were a median of 22% from 9 measured ones. That missed our marks, but beat predicting no change between like cases."], "members": [{"member": "a dangling bond on Si, backed by three Si, at H114, 0.7 Å into the Si from interface 1, the upper (001) face of Si under HfSiO₄", "note": "The stack was built round an H atom at this site, so a larger passivant may have less room than one that was there as the insulator grew.", "HSE06": 3.36, "HISS": 3.41, "r²SCAN": 3.51}, {"member": "a dangling bond on Si, backed by three Si, at H126, 0.6 Å into the Si from interface 2, the lower (001) face of Si under HfSiO₄", "note": "The stack was built round an H atom at this site, so a larger passivant may have less room than one that was there as the insulator grew.", "HSE06": 3.82, "HISS": 3.85, "r²SCAN": 3.96}, {"member": "a dangling bond on Si, backed by two Si and one O, at H108, 0.7 Å into the Si from interface 1, the upper (001) face of Si under HfSiO₄", "note": "The stack was built round an H atom at this site, so a larger passivant may have less room than one that was there as the insulator grew.", "HSE06": 3.87, "HISS": 3.93, "r²SCAN": 4.01}, {"member": "a dangling bond on Si, backed by two Si and one O, at H120, 0.6 Å into the Si from interface 2, the lower (001) face of Si under HfSiO₄", "note": "The stack was built round an H atom at this site, so a larger passivant may have less room than one that was there as the insulator grew. Bare: In r²SCAN charge −1 lies 1.27 eV lower, by its relaxation alone, once the defect has moved to a site nearby, which isn't counted here.", "HSE06": 3.62, "HISS": 3.69, "r²SCAN": 3.74}], "agreement": {"margin": 0.05, "all methods": {"on_each_member's_sign": {"agree": 4, "disagree": 0}, "on_each_pair's_order": {"agree": 5, "disagree": 0, "too_close_to_tell": 1}}, "HISS against HSE06": {"on_each_member's_sign": {"agree": 4, "disagree": 0}, "on_each_pair's_order": {"agree": 5, "disagree": 0, "too_close_to_tell": 1}, "mean_difference": 0.0525, "mean_absolute_difference_as_percent_of_the_mean_size": 1.4, "mean_absolute_difference_in_changes_between_members_as_percent_of_their_mean_size": 7.5}, "r²SCAN against HSE06": {"on_each_member's_sign": {"agree": 4, "disagree": 0}, "on_each_pair's_order": {"agree": 5, "disagree": 0, "too_close_to_tell": 1}, "mean_difference": 0.137, "mean_absolute_difference_as_percent_of_the_mean_size": 3.7, "mean_absolute_difference_in_changes_between_members_as_percent_of_their_mean_size": 5.2}}}, {"quantity": "the energy that passivation takes up, in eV, with atoms exchanged with their elements and the Fermi level at mid-gap in Si", "methods_and_checks": ["Plane-wave PAW DFT, with waves that fade out about a cutoff of 510 eV and end at 561, the one k-point (¼, ¼, ¼) and 0.01 eV of Gaussian smearing. The meta-GGA r²SCAN and the screened hybrid HSE06 each relaxed all the atoms, at a fixed lattice. The learned potential PET-MAD proposed the forms. Each defect is in its lowest held charge, and a group such as OH is whole unless a note says otherwise. A layer's band edges are calculated apart, in the same functional on a k-mesh, and lined up by the potential at its inner atoms. They are the bulk material's, and lack a thin layer's confinement, though a monolayer's are those of the lone sheet. A crystal's have r²SCAN's shift from spin–orbit coupling, which nothing else has, and a glass's lie in the tails of its bands. Against 10 measured activation energies of H₂'s reaction with dangling bonds and of the H's loss, with zero-point terms, HSE06 was 0.35 eV off on average (16% of their size). That missed our marks, but beat predicting no change between like cases. The others' mean misses were: HISS 0.36 eV (17%), r²SCAN 0.39 eV (18%). At the Si and Ge of a channel, its barriers counted from H₂ in the gas were on average 0.33 eV too low (21%), and its energies to free an H atom 0.48 eV too high (18%). Some of the measured barriers count from H₂ dissolved in the oxide, which could move that first error by 0.1 eV (6%) either way. Those are all in Si, SiGe, SiC or SiO₂, and no other material's, passivant's or step's energy was checked. r²SCAN's anharmonic X–H stretches were on average 2.6% from 12 measured ones, some of them on free surfaces. That failed our check, as it did no better between like cases than predicting no change. Against 10 measured levels of dangling bonds at Si and SiC under SiO₂, HSE06 was 0.58 eV off on average (28% of the gap). That failed our check, as it did no better between like cases than predicting no change. On Si its +1/0 levels were on average 0.31 eV too low (28%), and its 0/−1 levels 0.13 eV too high (12%). On SiC those of a C adatom over a second-layer C, which may not be the measured centre, were 2.01 eV too high (62%). Against 46 measured levels of main-group defects in bulk crystals, placed in the middle of such stacks' channels, HSE06 gave a value for 43, and was 0.13 eV off on average (7% of the gap). That missed our marks, but beat predicting no change between like cases. Against 24 measured levels of transition metals placed likewise, HSE06 was 0.18 eV off on average (13% of the gap). That passed our check. Against 9 measured levels in insulators, which are less surely assigned, HSE06 gave a value for 7, and was 0.54 eV off on average (8% of the insulator's calculated gap), mostly too low. That missed our marks, but beat predicting no change between like cases. Against 36 measured valence offsets at insulators, HSE06 was 0.73 eV off on average (36% of their size), mostly too low. That missed our marks, but beat predicting no change between like cases. HSE06's isotropic hyperfine couplings were a median of 22% from 9 measured ones. That missed our marks, but beat predicting no change between like cases."], "members": [{"member": "a dangling bond on Si, backed by three Si, at H114, 0.7 Å into the Si from interface 1, the upper (001) face of Si under HfSiO₄", "note": "The stack was built round an H atom at this site, so a larger passivant may have less room than one that was there as the insulator grew.", "HSE06": -2.06, "HISS": -2.2, "r²SCAN": -2.22}, {"member": "a dangling bond on Si, backed by three Si, at H126, 0.6 Å into the Si from interface 2, the lower (001) face of Si under HfSiO₄", "note": "The stack was built round an H atom at this site, so a larger passivant may have less room than one that was there as the insulator grew.", "HSE06": -2.51, "HISS": -2.65, "r²SCAN": -2.66}, {"member": "a dangling bond on Si, backed by two Si and one O, at H108, 0.7 Å into the Si from interface 1, the upper (001) face of Si under HfSiO₄", "note": "The stack was built round an H atom at this site, so a larger passivant may have less room than one that was there as the insulator grew.", "HSE06": -2.56, "HISS": -2.73, "r²SCAN": -2.71}, {"member": "a dangling bond on Si, backed by two Si and one O, at H120, 0.6 Å into the Si from interface 2, the lower (001) face of Si under HfSiO₄", "note": "The stack was built round an H atom at this site, so a larger passivant may have less room than one that was there as the insulator grew. Bare: In r²SCAN charge −1 lies 1.27 eV lower, by its relaxation alone, once the defect has moved to a site nearby, which isn't counted here.", "HSE06": -2.31, "HISS": -2.48, "r²SCAN": -2.45}], "agreement": {"margin": 0.05, "all methods": {"on_each_member's_sign": {"agree": 4, "disagree": 0}, "on_each_pair's_order": {"agree": 5, "disagree": 0, "too_close_to_tell": 1}}, "HISS against HSE06": {"on_each_member's_sign": {"agree": 4, "disagree": 0}, "on_each_pair's_order": {"agree": 5, "disagree": 0, "too_close_to_tell": 1}, "mean_difference": -0.155, "mean_absolute_difference_as_percent_of_the_mean_size": 6.6, "mean_absolute_difference_in_changes_between_members_as_percent_of_their_mean_size": 7.1}, "r²SCAN against HSE06": {"on_each_member's_sign": {"agree": 4, "disagree": 0}, "on_each_pair's_order": {"agree": 5, "disagree": 0, "too_close_to_tell": 1}, "mean_difference": -0.15, "mean_absolute_difference_as_percent_of_the_mean_size": 6.4, "mean_absolute_difference_in_changes_between_members_as_percent_of_their_mean_size": 3.5}}}]}